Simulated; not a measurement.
{"formula": "La2MgAg4Ga3", "space_group": "P-4m2", "property": "Bader charges", "method": {"name": "r²SCAN, with Bader's analysis of the density", "program": "our DFT code", "known_error": "In our tests on over 100 crystals, our DFT code's and VASP's mean charges of an element differed by 0.01 e in the median, and by about 0.3 e at most, in perchlorates, where our DFT code's match a calculation with all the electrons."}, "notes": ["Sites are numbered by element in the order of the structure's list, and are given only where an element's atoms differ by 0.05 e or more.", "A Bader charge is not an oxidation state: in a salt it's usually smaller, and in an alloy it also counts how the atoms share the space.", "Our own script averages the atoms' charges, and gives any maximum of the density on a bond between two like atoms of a non-metal or metalloid to those atoms.", "Electrons between the atoms, as in an electride, count as an atom's unless the density has a maximum there."], "structure": {"cell": {"a": 4.445, "c": 10.999}, "sites": [["La", "2g", 0, 0.5, 0.2616], ["Mg", "1a", 0, 0, 0], ["Ag", "1c", 0.5, 0.5, 0.5], ["Ag", "1d", 0, 0, 0.5], ["Ag", "2g", 0, 0.5, 0.863], ["Ga", "1b", 0.5, 0.5, 0], ["Ga", "2g", 0, 0.5, 0.6315]], "relaxed_in": "r²SCAN", "starting_structure": "a calculated one from the Alexandria database"}, "values": {"mean_charges_e": {"La": 1.55, "Mg": 1.44, "Ag": -0.94, "Ga": -0.26}, "charges_of_unlike_sites_e": {"Ag1": -0.56, "Ag2": -0.56, "Ag3": -1.32, "Ga1": -0.39, "Ga2": -0.19}, "mean_basin_volumes_Å3": {"La": 24.0, "Mg": 7.5, "Ag": 25.2, "Ga": 20.3}}, "ground_state": {"method": "r²SCAN", "program": "our DFT code", "energy_above_hull_meV_per_atom": 93, "magnetic_order": "none"}, "run_times": {"this_property": ["Our DFT code, r²SCAN single point with Bader charges (10 atoms, 384 k-points): 34 s on 4 vCPUs (AMD EPYC)."]}}